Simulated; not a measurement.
{"formula": "NbO2", "space_group": "I4_1/a", "property": "a dopant's or impurity's charge states, levels and formation energy", "of": {"defect": "interstitial Cu"}, "series": ["Guests between the atoms in NbO2 (I4_1/a)", "Cu between the atoms in different crystals"], "results": {"r²SCAN": {"method": {"name": "r²SCAN supercell at one k-point, searched from several starting structures in PBEsol, corrected for its size, and set against HSE06's band edges, with the energies of the states that are stable or nearly so from a larger supercell of 192 atoms at four k-points", "program": "VASP 6.6.1 for the supercells and the alignment of the band edges, and our DFT code for the host's permittivities, gap in HSE06 and competing phases, with our own scripts for the search, the relaxations and the size correction", "known_error": "As it's run here, against 10 measured levels of interstitials (all in Si or Ge), this method was 0.08 eV off on average, or 7% of the gap (18% at worst), where guessing mid-gap is 27% off. Any that it didn't find in the gap (2) count as at its edge. That passed our mark. The tests of the method as it's run here weren't blind: the calculation, and our rules for which values count, were refined after results on those cases had been seen, though nothing was fitted to them. Formation energies were checked only for 8 interstitial 3d metals in Si, and were 0.43 eV (16%) from measured ones on average, and mostly too low.", "formation_energies": "They are VASP's, all lowered by 0.06 eV, which is our DFT code's difference from it on single points at a charge of +3, each with its own elements. That is because VASP's PAW files here are lighter."}, "values": {"host_band_gap_in_HSE06_eV": 1.5, "stable_charges": null, "transition_levels": [{"charges": "+3/+2", "above_valence_band_eV": null, "below_conduction_band_eV": null}, {"charges": "+2/+1", "above_valence_band_eV": null, "below_conduction_band_eV": null}, {"charges": "+1/0", "above_valence_band_eV": null, "below_conduction_band_eV": null}], "formation_energy_with_fermi_level_at_valence_band_top_eV": {"+3": 0.51, "+2": null, "+1": null, "0": null}, "formation_energy_with_fermi_level_in_mid_gap_eV": null, "growth_for_these_energies": {"favours_the_defect": "most", "chemical_potentials_from_elements_at_0_K_eV": {"Cu": 0.0}, "in_equilibrium_with": ["elemental Cu"]}, "unpaired_electrons": {"+3": 0, "+2": 1, "+1": 0}}, "bader_charges": {"method": "Bader's partition of r²SCAN's density in our DFT code, on VASP's structures and spins, in units of e. They are usually much smaller than formal charges.", "by_the_cell's_charge": {"+3": {"nearest_neighbours": [{"element": "O", "count": 4, "mean_charge": -1.24, "in_the_perfect_crystal": -1.23}]}, "+2": {"guest": 0.8, "nearest_neighbours": [{"element": "O", "count": 4, "mean_charge": -1.25, "in_the_perfect_crystal": -1.23}]}, "+1": {"nearest_neighbours": [{"element": "O", "count": 4, "mean_charge": -1.26, "in_the_perfect_crystal": -1.23}]}, "−1": {"guest": 0.77, "nearest_neighbours": [{"element": "O", "count": 4, "mean_charge": -1.26, "in_the_perfect_crystal": -1.23}]}}}, "second_code": {"method": "Our DFT code repeated the stable states in r²SCAN as single points on VASP's structures and spins, with its own PAW files and its own energies of the elements. It then searched each for a lower electronic state, with the spin free and the atoms held. The structures, the band edges, any change in a larger supercell and any hydrogen-like estimate are taken from the first calculation, so those aren't checked.", "search_by_charge": {"+3": "It found no state more than 0.05 eV lower.", "+2": "It found no state more than 0.05 eV lower.", "+1": "It found no state more than 0.05 eV lower.", "−1": "It found no state more than 0.05 eV lower."}}}, "HSE06": {"method": {"name": "HSE06 supercell at one k-point, with the atoms relaxed from where r²SCAN left them after a search in PBEsol, and corrected for its size, with r²SCAN's changes of energy in a larger supercell of 192 atoms at four k-points", "program": "Our DFT code, after the semilocal runs in VASP 6.6.1, with our own scripts for the search, the relaxations and the size correction", "known_error": "As it's run here, against 9 measured levels of interstitials (all in Si or Ge), this method was 0.13 eV off on average, or 12% of the gap (28% at worst), where guessing mid-gap is 26% off. Any that it didn't find in the gap (2) count as at its edge. That missed our pass mark, since it lacked over a fifth of the levels. It gave no value for 1 more. The tests of the method as it's run here weren't blind: the calculation, and our rules for which values count, were refined after results on those cases had been seen, though nothing was fitted to them."}, "values": {"host_band_gap_eV": 1.5, "stable_charges": null, "transition_levels": null}}, "DD-RSH-CAM": {"method": {"name": "DD-RSH-CAM supercell at one k-point, with the atoms relaxed from where r²SCAN left them after a search in PBEsol, and corrected for its size, with r²SCAN's changes of energy in a larger supercell of 192 atoms at four k-points", "program": "Our DFT code, after the semilocal runs in VASP 6.6.1, with our own scripts for the search, the relaxations and the size correction", "known_error": "As it's run here, against 9 measured levels of interstitials (all in Si or Ge), this method was 0.23 eV off on average, or 20% of the gap (54% at worst), and mostly too high, where guessing mid-gap is 26% off. Any that it didn't find in the gap (2) count as at its edge. That missed our pass mark, since it lacked over a fifth of the levels. It gave no value for 1 more. The tests of the method as it's run here weren't blind: the calculation, and our rules for which values count, were refined after results on those cases had been seen, though nothing was fitted to them."}, "values": {"host_band_gap_eV": 1.53, "stable_charges": null, "transition_levels": [{"charges": "+3/+2", "above_valence_band_eV": null, "below_conduction_band_eV": null}]}}}, "explaining_quantities": {"about": "These are for the first supercell, and the charges that came out stable, except those whose energy is only an estimate. Each functional relaxes from the last one's structure, and stops once it's predicted to gain under 8 meV more (16 in r²SCAN, after its first step), so distances may be a few hundredths of an Å off its own minimum, or still the last one's. One k-point can split bonds that should be equal, by as much as 6% for a soft centre in a narrow gap, and so a splitting of that size doesn't show a real distortion. A guest's move off its site may be false too. Orbitals are Kohn–Sham ones at the supercell's one k-point, which misses the band edges, and count from that functional's own valence-band top with no correction for the cell's charge, so they aren't transition levels. The nearest atoms needn't all be bonded.", "host_band_edges_on_r²SCAN's_structure_with_the_mean_potentials_aligned": {"r²SCAN": {"valence_band_top_eV": 0.0, "conduction_band_bottom_eV": 0.7}, "HSE06": {"valence_band_top_eV": -0.5, "conduction_band_bottom_eV": 1.0}}, "host_static_permittivity_in_r²SCAN_principal_values": [21.6, 35.6, 35.6], "r²SCAN": {"moments_and_shares": "within VASP's atomic spheres", "by_charge": {"+3": {"is_settled": false, "nearest_atoms_Å": {"O": [1.97, 1.98, 1.98, 2.0]}, "largest_move_of_a_host_atom_Å": 0.44, "the_cell's_moment_μB": 0, "highest_filled_orbital": {"eV": 0.29, "percent_on_the_guest": 0}, "lowest_empty_orbital": {"eV": 0.83, "percent_on_the_guest": 1}}, "+2": {"is_settled": false, "nearest_atoms_Å": {"O": [1.96, 1.98, 2.0, 2.02]}, "largest_move_of_a_host_atom_Å": 0.26, "the_cell's_moment_μB": 1, "moment_on_the_guest_μB": 0.0, "highest_filled_orbital": {"eV": 0.01, "percent_on_the_guest": 0}, "lowest_empty_orbital": {"eV": 0.64, "percent_on_the_guest": 0}}, "+1": {"is_settled": false, "nearest_atoms_Å": {"O": [1.95, 1.99, 2.0, 2.02]}, "the_cell's_moment_μB": 0, "highest_filled_orbital": {"eV": 0.27, "percent_on_the_guest": 0}, "lowest_empty_orbital": {"eV": 0.85, "percent_on_the_guest": 1}}, "-1": {"is_settled": false, "nearest_atoms_Å": {"O": [1.96, 2.02, 2.03, 2.04]}, "largest_move_of_a_host_atom_Å": 0.31, "the_cell's_moment_μB": 0, "highest_filled_orbital": {"eV": 0.61, "percent_on_the_guest": 1}, "lowest_empty_orbital": {"eV": 0.74, "percent_on_the_guest": 2}}}}, "HSE06": {"moments_and_shares": "Hirshfeld's and Voronoi's, in our DFT code", "by_charge": {"+2": {"is_settled": false, "nearest_atoms_Å": {"O": [1.94, 1.98, 2.01, 2.02]}, "largest_move_of_a_host_atom_Å": 0.17, "the_cell's_moment_μB": 1, "moment_on_the_guest_μB": 0.01, "highest_filled_orbital": {"eV": 0.0, "percent_on_the_guest": 0}, "lowest_empty_orbital": {"eV": 1.52, "percent_on_the_guest": 1}}, "-1": {"is_settled": false, "nearest_atoms_Å": {"O": [1.96, 2.0, 2.01, 2.04]}, "largest_move_of_a_host_atom_Å": 0.21, "the_cell's_moment_μB": 0, "highest_filled_orbital": {"eV": 0.92, "percent_on_the_guest": 3}, "lowest_empty_orbital": {"eV": 1.62, "percent_on_the_guest": 0}}}}, "DD-RSH-CAM": {"moments_and_shares": "Hirshfeld's and Voronoi's, in our DFT code", "by_charge": {"+3": {"is_settled": false, "nearest_atoms_Å": {"O": [1.97, 2.02, 2.02, 2.02]}, "largest_move_of_a_host_atom_Å": 0.49, "the_cell's_moment_μB": 0, "highest_filled_orbital": {"eV": 0.4, "percent_on_the_guest": 0}, "lowest_empty_orbital": {"eV": 1.69, "percent_on_the_guest": 0}}, "+2": {"is_settled": false, "nearest_atoms_Å": {"O": [1.96, 1.98, 2.02, 2.03]}, "largest_move_of_a_host_atom_Å": 0.18, "the_cell's_moment_μB": 1, "moment_on_the_guest_μB": 0.01, "highest_filled_orbital": {"eV": 0.01, "percent_on_the_guest": 0}, "lowest_empty_orbital": {"eV": 1.55, "percent_on_the_guest": 1}}, "-1": {"is_settled": false, "nearest_atoms_Å": {"O": [1.98, 2.0, 2.02, 2.04]}, "largest_move_of_a_host_atom_Å": 0.2, "the_cell's_moment_μB": 0, "highest_filled_orbital": {"eV": 0.68, "percent_on_the_guest": 2}, "lowest_empty_orbital": {"eV": 1.64, "percent_on_the_guest": 0}}}}}, "structure": {"host": {"relaxed_in": "r²SCAN", "relaxed_by": "our DFT code", "origin_choice": 2, "cell": {"a": 13.726, "c": 5.99}, "sites": [["Nb", "16f", 0.114, 0.1244, 0.4736], ["Nb", "16f", 0.1251, 0.3845, 0.2206], ["O", "16f", 0.0127, 0.3742, 0.9898], ["O", "16f", 0.0259, 0.3757, 0.5032], ["O", "16f", 0.1251, 0.0129, 0.2573], ["O", "16f", 0.125, 0.0239, 0.7486]], "starting_structure": "a measured one from the Crystallography Open Database"}, "defect_in_r²SCAN": {"supercell_vectors_Å": [[-6.863, -6.863, -2.995], [-6.863, 6.863, -2.995], [0.0, 0.0, -11.981]], "the_16_nearest_atoms_from_the_guest_by_charge_Å": {"+3, not settled": [["O", -1.77, 0.45, -0.72], ["O", -0.32, -1.79, 0.78], ["O", 1.83, -0.24, -0.73], ["O", 0.41, 1.77, 0.84], ["Nb", -2.02, -1.55, -0.68], ["O", -0.33, -1.56, -2.17], ["Nb", 1.7, -1.89, 0.92], ["Nb", -1.8, 1.8, 1.12], ["Nb", 1.91, 1.86, -0.8], ["O", -1.55, 0.17, 2.37], ["O", 0.39, 1.88, -2.09], ["O", 1.76, -0.3, 2.33], ["Nb", 1.58, 1.68, 2.47], ["Nb", 1.99, -1.52, -2.33], ["Nb", -1.61, 2.07, -2.21], ["O", 1.67, -2.89, -0.88]], "+2, not settled": [["O", 0.36, 1.75, 0.8], ["O", 1.77, -0.4, -0.77], ["O", -1.88, 0.24, -0.62], ["O", -0.26, -1.87, 0.72], ["Nb", -1.67, 1.76, 0.95], ["O", 0.22, 1.52, -2.14], ["Nb", -1.9, -1.77, -0.67], ["Nb", 1.77, 1.86, -0.88], ["O", -1.69, 0.16, 2.22], ["Nb", 1.96, -1.87, 0.71], ["O", 1.7, -0.47, 2.19], ["O", -0.36, -1.88, -2.13], ["Nb", 1.6, -1.89, -2.22], ["Nb", 1.77, 1.51, 2.45], ["Nb", -1.66, -1.99, 2.18], ["Nb", -1.85, 1.6, -2.38]], "+1, not settled": [["O", 0.32, -1.8, -0.69], ["O", -0.25, 1.86, -0.67], ["O", -1.79, -0.24, 0.85], ["O", 1.83, 0.29, 0.79], ["Nb", -1.77, -1.88, -0.64], ["O", -1.65, -0.22, -2.09], ["O", 0.5, -1.51, 2.18], ["Nb", 2.02, 1.82, -0.56], ["O", 1.81, 0.4, -2.11], ["Nb", -1.97, 1.79, 0.9], ["Nb", 2.03, -1.83, 0.95], ["O", -0.31, 1.86, 2.28], ["Nb", 1.78, -1.62, -2.25], ["Nb", 1.67, 1.86, 2.2], ["Nb", -1.48, 2.09, -2.2], ["Nb", -1.43, -1.53, 2.65]], "-1, not settled": [["O", 0.2, -1.86, 0.58], ["O", -0.16, 1.96, 0.45], ["O", -1.78, -0.33, -0.92], ["O", 1.77, 0.38, -0.93], ["O", -1.68, -0.21, 1.92], ["Nb", -1.8, 1.71, -0.88], ["O", 1.8, 0.45, 1.88], ["Nb", 1.77, -1.86, -0.87], ["Nb", -1.92, -1.81, 0.65], ["Nb", 1.92, 2.03, 0.44], ["O", 0.41, -1.55, -2.43], ["O", -0.34, 1.75, -2.42], ["Nb", 1.82, -1.52, 1.87], ["Nb", -1.73, 1.92, 1.86], ["Nb", 1.62, 1.71, -2.47], ["Nb", -1.56, -1.65, -2.68]]}}}, "notes": {"on all the methods": ["The perfect crystal gains by a distortion that a defect or a carrier set off in another calculation, so it is probably unstable at 0 K. These numbers count from the undistorted form, and a state whose cell has taken up that distortion comes out too low.", "Charges from +3 to −1 were calculated, in a supercell of 96 atoms whose images lie 10.2 Å apart. There, at one mean-value k-point, away from Γ, VASP relaxed 124 defect structures with PBEsol, and then, with r²SCAN, the best at each charge that the defect held. A relaxation stops, often at its first step in the second functional, once it is predicted to gain under 4 meV more in the first or 8 meV in the second (16 after its first step), and that gain is counted. One that runs out of steps may have up to 50 meV left. The size correction (after Kumagai and Oba) uses a static permittivity of 22 to 36 by axis. Of the structures in PBEsol, 60 began from random places, at charges of +3, +2, +1, 0 and −1, and 28 of these came to no usable end. Where PBEsol left other forms near the best there, the lowest few were relaxed in r²SCAN too. That stage found no clearly lower state that is counted. Since the first supercell's size can decide between close structures, five more of them, at charges of +3 and +2, were relaxed in r²SCAN in a larger one too. So was one that came of relaxing a winner's structure at a nearby charge in the first supercell, at a charge of +1. For the charge +2 such a structure lies 0.10 eV (7% of HSE06's gap) below the earlier choice there, and 0.07 eV below it in the first supercell. It takes that one's place in both cells. Of those, one gave no usable comparison. A structure that was replaced didn't go on to the hybrids, in which it could be the lower.", "Only its likeliest places and some random ones were calculated, so a lower one may have been missed.", "A guest that takes a host atom's site, and leaves that atom between the others, can count as this defect too, but the search often misses such forms. The values aren't compared with those of the two as separate defects, which may cost less.", "Only the nearest neighbours are listed, so longer bonds may be left out.", "Every value leaves out spin–orbit coupling, which in r²SCAN hardly changes the host's gap.", "The host was relaxed with its symmetry kept. On a coarser k-mesh that both codes took, VASP's gap with the supercell's PAW files differs from our DFT code's in HSE06 by −0.031 eV (−2.1%).", "DD-RSH-CAM's share of exact exchange comes from the electronic permittivity in r²SCAN, and wasn't made self-consistent. Fitted to the screening in the random-phase approximation on r²SCAN's bands, its inverse range is 1.37 Å⁻¹.", "The search can still miss a lower structure. In 91 settled defects of a random sample, twelve further random starting structures at each charge that they held lowered the least energy at some Fermi level by over 0.1 eV in 11, in r²SCAN's first supercell. The median of those falls was 0.4 eV (17% of the gap), and the largest 1.9 eV. Counting unstable charges too, 27 of 424 states fell by over 0.1 eV. This record's values include no such further random structures.", "To scale any error here, 0.1 eV is 6.7% of this crystal's gap in HSE06. The tests and other runs of ours that the methods' notes cite mostly used earlier builds of the programs."], "on r²SCAN": ["Aligned by the mean electrostatic potential, HSE06's valence-band top lies 0.50 eV below r²SCAN's, and its conduction-band bottom 0.31 eV above r²SCAN's, whose gap is 0.70 eV with the supercell's settings. Unless it is said below, a deep level stays put while those edges move, so its depth changes by that edge's shift.", "With r²SCAN, VASP also relaxed the states that are stable or nearly so in a larger supercell, of 192 atoms whose images lie 13.2 Å apart, and corrected them likewise. That changed their energies by +0.36 eV at +3, +0.08 eV at +2, +0.45 eV at +2 with the electron trapped and +0.08 eV at −1. In that cell they and the perfect crystal were last relaxed with four k-points in place of one, which by itself changed their energies by up to 0.04 eV, except that a state with a trapped or a widely spread carrier kept one, and takes that change from a state without it. One more state was run in that cell, but at a charge of +1, a filled level lies too near an empty one there to be sure that it holds its electrons, so its energy is less sure. The results include those changes, while the structures and the relaxation that follows a capture are the first cell's. Any other charge takes the change of the nearest one that was repeated without a trapped carrier, or of that one's earlier structure where the larger cell chose another. Counting from the valence-band top, and with the structures that the larger cell chose, the first cell alone gave (+3/+1) at 1.00 eV; (+1/−1) unsettled at 1.33 eV. Not all of that is settled. A still larger cell might move (+3/+2) and the formation energy by up to as much again, either way.", "The level (+1/0) isn't settled: at a charge of 0, its electron might trap itself in so polar a crystal, and no distortion that would trap it was calculated. At a charge of −1 the electron has a wide orbital made of the band's own states, so that electron's energy is counted from the conduction-band bottom, and moves with it from r²SCAN to HSE06.", "At a charge of +1, it has 4 O at 1.95 to 2.02 Å. At a charge of +2, with one unpaired electron and 75% of the atoms' spin on two Nb, it has 4 O at 1.96 to 2.02 Å. At a charge of +3, it has 4 O at 1.97 to 2.00 Å. At a charge of −1, it has 4 O at 1.96 to 2.04 Å.", "The following capture's numbers are only for information, and aren't settled, since the energy of one of its two charges isn't. At a charge of +2 the defect can capture a hole from the valence-band top, which frees 0.75 eV. The atoms then move, by 10.5 amu^½ Å in mass-weighted distance, and give 0.81 eV to phonons, which is more than that, so it gives off no light. Of that relaxation, 0.33 eV is the correction for the cell's size, mostly for the ions' polarisation beyond it. The motion and its forces are only those within the cell. Any error in HSE06's gap passes into these energies. So this capture's relaxation probably includes a step from one well to another, which one pair of parabolas doesn't describe, and no phonon energy, Huang–Rhys factor, barrier or width is given. The two charges' structures weren't found in matching places and orientations, and copies that are alike in the crystal can differ in energy in this supercell at its one k-point. So the final state was relaxed again from its copy nearest the initial structure, and ended 0.08 eV higher. The forces lead towards that copy, so the relaxation and distance above are to it.", "Where Cu has a partly filled d or f shell, its levels are less sure, since r²SCAN misplaces such a shell. At a charge of +2 the search's last stage found a form 0.6 eV lower in PBEsol. It isn't counted, since it moved atoms too far out for this cell, may have distorted the crystal as a whole, or didn't settle in r²SCAN, so such a state isn't ruled out, and the energy and levels at that charge may be off by as much.", "These further numbers aren't settled. A state at a charge of 0 isn't counted, since a carrier might trap itself more deeply. If it is counted, then by r²SCAN's own states, at +3, +2, +1, 0 and −1, (+1/0) lies 0.41 eV below the conduction-band bottom. A carrier in a wide orbital is counted from its band edge there, and moves with it from r²SCAN to HSE06. The energy of so spread an electron depends on the cell. At its one k-point, the perfect crystal's lowest empty level lies 0.05 eV above the conduction-band bottom.", "At a charge of +2 a lower form was found that couldn't be counted, so its energy and levels aren't settled. At a charge of +1 a lower form was found that couldn't be counted, so its energy and levels aren't settled. Whether a charge more negative than 0 is stable isn't known, since that turns on an energy that this method can't give.", "These numbers aren't settled, and are only for information. The charges that came out stable are +3, +2, +1 and −1. With the Fermi level at the valence-band top, the formation energy came out at 1.27 eV at a charge of +2, 2.27 eV at +1, 3.69 eV or less at 0 and 4.88 eV at −1. A bound isn't a run's energy, but that of the next charge with a weakly bound carrier added. Counted from the valence-band top, the runs put the level (+3/+2) at 0.75 eV, the level (+2/+1) at 1.00 eV and the level (+1/−1) at 1.31 eV. In mid-gap the formation energy came out at 2.76 eV.", "The chemical potentials rest on energies at 0 K in r²SCAN, by our DFT code, of the elements, the host and any competing phases, each relaxed within its symmetry and searched for lower magnetic states in small cells. Those phases were picked from lists of known and predicted crystals by earlier calculations and learned potentials' estimates, so one may have been missed. Unmeasured cells that seem to be only the host with a little of the guest weren't counted.", "No charge more positive than +3 was calculated, though it may reach one, so a level may be missing, and the formation energy too high."], "on HSE06": ["Our DFT code then relaxed the perfect cell and six of the defect's structures in HSE06, on the same lattice. The perfect cell's atoms moved by up to 0.03 Å, which gained 0.30 eV, and the defect's structures were given the same moves beforehand. The valence-band top and the gap of 1.50 eV are HSE06's by our DFT code for the crystal's own cell, whose atoms were relaxed likewise, but on a k-mesh and with its symmetry kept. That hardly changed the gap.", "The study in r²SCAN has these doubts. At a charge of +2 a lower form was found that couldn't be counted, so its energy and levels aren't settled. At a charge of +1 a lower form was found that couldn't be counted, so its energy and levels aren't settled. Whether a charge more negative than 0 is stable isn't known, since that turns on an energy that this method can't give. The hybrid started only from its structures, so a level beside a charge of +2 and +1 isn't settled here either.", "A charge of −1 isn't counted, since its last carriers may belong to the host, and stay near the defect only in so small a cell. But it may be a real state of the defect.", "At each structure's end our DFT code searched for a lower electronic state, with the net spin free. The atoms were held in that search, so it can miss a state that is lower only once they have moved. At a charge of −1 the state that counts is that search's, with opposed moments and no net spin, and lies 0.20 eV below the state with no net spin from which the search began, which is part of its gain on relaxing.", "With r²SCAN, VASP also relaxed the states that are stable or nearly so in a larger supercell, of 192 atoms whose images lie 13.2 Å apart, and corrected them likewise. That changed their energies by +0.36 eV at +3, +0.08 eV at +2 and +0.08 eV at −1. In that cell they and the perfect crystal were last relaxed with four k-points in place of one, which by itself changed their energies by up to 0.04 eV, except that a state with a trapped or a widely spread carrier kept one, and takes that change from a state without it. One more state was run in that cell, but at a charge of +1, a filled level lies too near an empty one there to be sure that it holds its electrons, so its energy is less sure. HSE06 wasn't run in that cell, and its energies at those charges are given the same changes. A still larger cell might move a level by up to as much again, either way. Any other charge takes the change of the nearest one that was repeated without a trapped carrier, or of that one's earlier structure where the larger cell chose another. Where its own electron is spread and not trapped, that state takes the change of the one without it.", "As the Fermi level rises through the gap, the defect's charge seems to go from +2 to −1. (+2/−1) isn't settled: at a charge of +1, a further electron may well be held like the one before it, but this method can't show by how much. The charge of −1 may not be stable at all, since the state at a charge of 0 may lie lower.", "Counting from the valence-band top, the study from r²SCAN's energies, in the same gap, has (+3/+2) at 0.75 eV; (+2/+1) at 1.00 eV; (+1/−1) unsettled at 1.31 eV. Not all of that study's levels are settled.", "At a charge of +2, with one unpaired electron and 73% of the atoms' spin on two Nb, it has 4 O at 1.94 to 2.02 Å. At a charge of −1, it has 4 O at 1.96 to 2.04 Å.", "The defect's own relaxation in HSE06 gained 1.41 eV at +3, 0.45 eV at +2, 0.92 eV at +1 and 0.70 eV at −1.", "Where Cu has a partly filled d or f shell, its levels are less sure, since its starting structures and spins come from semilocal functionals, and a hybrid too can misplace such a shell. At a charge of +2 the search's last stage found a form 0.6 eV lower in PBEsol. It isn't counted, since it moved atoms too far out for this cell, may have distorted the crystal as a whole, or didn't settle in r²SCAN, so such a state isn't ruled out, and the energy and levels at that charge may be off by as much.", "These further numbers aren't settled. A state at a charge of 0 isn't counted, since a carrier is held only weakly or loosely, and a distortion that wasn't calculated might trap it. If it is counted, then by HSE06's own states, at +3, +2, +1, 0 and −1, (+1/0) lies 0.14 eV inside the valence band, (+2/0) lies 0.56 eV below the conduction-band bottom, (0/−1) lies 0.11 eV below the conduction-band bottom and (+2/+1) lies 0.51 eV inside the conduction band."], "on DD-RSH-CAM": ["Our DFT code then relaxed the perfect cell and six of the defect's structures in DD-RSH-CAM, on the same lattice. The perfect cell's atoms moved by up to 0.04 Å, which gained 0.40 eV, and the defect's structures were given the same moves beforehand. The valence-band top and the gap of 1.53 eV are DD-RSH-CAM's by our DFT code for the crystal's own cell, whose atoms were relaxed likewise, but on a k-mesh and with its symmetry kept. That narrowed the gap by 0.02 eV. DD-RSH-CAM's share of exact exchange falls from 100% at short range to 10% at long range, which is the inverse of the crystal's electronic permittivity, and is half way between at 0.3 Å. Where a band edge is made of d levels whose shell isn't full, DD-RSH-CAM's gap can be far too wide: by 1 to 3 eV in the monoxides from MnO to NiO (Liu et al., 2020, J. Phys.: Condens. Matter 32, 015502). In our tests it is 0.7 eV too wide in TiO₂, whose shell is empty, and in LiCoO₂, whose cobalt has no moment, it is 6.5 eV where HSE06 gives 4.2.", "The study in r²SCAN has these doubts. At a charge of +2 a lower form was found that couldn't be counted, so its energy and levels aren't settled. At a charge of +1 a lower form was found that couldn't be counted, so its energy and levels aren't settled. Whether a charge more negative than 0 is stable isn't known, since that turns on an energy that this method can't give. The hybrid started only from its structures, so a level beside a charge of +2 and +1 isn't settled here either.", "A charge of −1 isn't counted, since its last carriers may belong to the host, and stay near the defect only in so small a cell. But it may be a real state of the defect.", "This hybrid lacks a form that a semilocal search found. A form at a charge of +2, which couldn't be counted, may leave +3 unstable, so the energy and levels at +3 aren't settled.", "At each structure's end our DFT code searched for a lower electronic state, with the net spin free. The atoms were held in that search, so it can miss a state that is lower only once they have moved. At a charge of −1 the state that counts is that search's, with opposed moments and no net spin, and lies 0.19 eV below the state with no net spin from which the search began, which is part of its gain on relaxing.", "With r²SCAN, VASP also relaxed the states that are stable or nearly so in a larger supercell, of 192 atoms whose images lie 13.2 Å apart, and corrected them likewise. That changed their energies by +0.36 eV at +3, +0.08 eV at +2 and +0.08 eV at −1. In that cell they and the perfect crystal were last relaxed with four k-points in place of one, which by itself changed their energies by up to 0.04 eV, except that a state with a trapped or a widely spread carrier kept one, and takes that change from a state without it. One more state was run in that cell, but at a charge of +1, a filled level lies too near an empty one there to be sure that it holds its electrons, so its energy is less sure. DD-RSH-CAM wasn't run in that cell, and its energies at those charges are given the same changes. A still larger cell might move a level by up to as much again, either way. Any other charge takes the change of the nearest one that was repeated without a trapped carrier, or of that one's earlier structure where the larger cell chose another. Where its own electron is spread and not trapped, that state takes the change of the one without it.", "As the Fermi level rises through the gap, the defect's charge seems to go from +3 to +2, then −1. (+3/+2) isn't settled, and came out 0.18 eV above the valence-band top and 1.34 eV below the conduction-band bottom. (+2/−1) isn't settled: at a charge of +1, a further electron may well be held like the one before it, but this method can't show by how much. The charge of −1 may not be stable at all, since the state at a charge of 0 may lie lower.", "Counting from the valence-band top, the study from r²SCAN's energies, in HSE06's gap of 1.5 eV, has (+3/+2) at 0.75 eV; (+2/+1) at 1.00 eV; (+1/−1) unsettled at 1.31 eV. That puts (+3/+2) 0.75 eV and (+2/+1) 0.50 eV below HSE06's conduction-band bottom. Not all of that study's levels are settled.", "At a charge of +2, with one unpaired electron and 72% of the atoms' spin on two Nb, it has 4 O at 1.96 to 2.03 Å. At a charge of +3, it has 4 O at 1.97 to 2.02 Å. At a charge of −1, it has 4 O at 1.98 to 2.04 Å.", "At a charge of +1 it can rearrange, but the best such structure that was found misses being stable by 0.73 eV where it comes nearest: it has 4 O at 1.96 to 2.04 Å.", "The defect's own relaxation in DD-RSH-CAM gained 1.67 eV at +3, 0.44 eV at +2, 1.10 eV at +1 and 0.63 eV at −1.", "The following capture's numbers are only for information, and aren't settled, since its level isn't. At a charge of +3 the defect can capture an electron from the conduction-band bottom, which frees 1.34 eV. Its luminescence isn't settled, since with the atoms held the charge of +2 didn't stay on the defect, so these numbers are only for information. The atoms then move, by 15.8 amu^½ Å in mass-weighted distance, and give 0.87 eV to phonons, so the emission peaks at 0.48 eV. By the forces that set off that motion, the phonons' mean energy is 28 meV, and so the Huang–Rhys factor is 31. That makes the band 0.37 eV wide at half its height in the cold, and 0.52 eV at 300 K. The two states' parabolas cross 0.07 eV up, which is the classical barrier to capture without light. Any error in DD-RSH-CAM's gap passes into these energies.", "Where Cu has a partly filled d or f shell, its levels are less sure, since its starting structures and spins come from semilocal functionals, and a hybrid too can misplace such a shell. At a charge of +2 the search's last stage found a form 0.6 eV lower in PBEsol. It isn't counted, since it moved atoms too far out for this cell, may have distorted the crystal as a whole, or didn't settle in r²SCAN, so such a state isn't ruled out, and the energy and levels at that charge may be off by as much. That near the valence-band top, and at so high a charge, (+3/+2) may not lie in the gap at all, given the error of the correction for the cell's size.", "These further numbers aren't settled. A state at a charge of 0 isn't counted, since a carrier is held only weakly or loosely, and a distortion that wasn't calculated might trap it. If it is counted, then by DD-RSH-CAM's own states, at +3, +2, +1, 0 and −1, the metastable (+1/0) lies 0.09 eV above the valence-band top, (+2/0) lies 0.58 eV below the conduction-band bottom, (0/−1) lies 0.20 eV below the conduction-band bottom and (+2/+1) lies 0.28 eV inside the conduction band."]}, "run_times": ["HSE06 single point, with a search for lower states, in our DFT code (96 atoms): 24 s on one H100.", "HSE06 relaxation, with a search for lower states, in our DFT code (96 atoms): 22 s on one H200.", "HSE06 band edges of the host in our DFT code (48 atoms): 78 s on 16 vCPUs (AMD EPYC).", "HSE06 relaxation of the host's own cell in our DFT code (48 atoms): 531 s on 8 vCPUs (AMD EPYC).", "HSE06 band edges of the host in our DFT code (48 atoms): 174 s on 8 vCPUs (AMD EPYC).", "HSE06 relaxation, with a search for lower states, in our DFT code, 7 runs (96 to 97 atoms): 3,381 to 8,900 s each on 8 vCPUs (AMD EPYC, Intel Xeon).", "DD-RSH-CAM single point, with a search for lower states, in our DFT code, 2 runs (96 to 97 atoms): 1,135 to 1,768 s each on 8 vCPUs (AMD EPYC).", "DD-RSH-CAM relaxation, with a search for lower states, in our DFT code, 9 runs (96 to 97 atoms): 818 to 16,607 s each on 8 vCPUs (AMD EPYC, Intel Xeon).", "DD-RSH-CAM band edges of the host in our DFT code (48 atoms): 197 s on 16 vCPUs (AMD EPYC).", "DD-RSH-CAM relaxation of the host's own cell in our DFT code (48 atoms): 778 s on 8 vCPUs (AMD EPYC).", "DD-RSH-CAM band edges of the host in our DFT code (48 atoms): 281 s on 8 vCPUs (AMD EPYC).", "HSE06 single point of a reference in our DFT code (1 atoms): 38 s on 8 vCPUs (AMD EPYC).", "r²SCAN single point, with a search for lower states, in our DFT code, 5 runs (96 to 97 atoms): 143 to 455 s each on 8 vCPUs (AMD EPYC, Intel Xeon).", "r²SCAN single point of a reference in our DFT code (1 atoms): 4 s on 8 vCPUs (AMD EPYC)."]}